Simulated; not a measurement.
{"formula": "CaMgPuN3", "space_group": "P2_1/m", "property": "magnetic ground state among collinear orders", "method": {"name": "r²SCAN", "program": "dft", "known_error": "On compounds of Ce, Yb and the actinides in our tests, it told rightly whether a magnet has a net moment or is an antiferromagnet in 29 of 41, and gave moments to 30 of 43 that have no magnetic order."}, "notes": ["The moments are spins alone, and a site's is that within a sphere whose radius is about 0.4 of its atom's shortest bond.", "A label such as N1 counts that element's sites, in the structure's order.", "The values with spin–orbit coupling rest on a further run, with no atom moved and the spins started along c. All the others leave it out. A small change in an actinide's spin doesn't show that the coupling matters little.", "The polarisation is averaged over about 0.1 eV.", "A partly filled 5f shell has several states in r²SCAN, and a calculation can end in one that is up to 0.1 eV per atom above the lowest, with another gap and another ranking of the magnetic orders. In our tests, r²SCAN's volumes for metals with moments on plutonium ran from 6% too small to 10% too large.", "The moments on plutonium are the spins alone, without the orbital moment, which opposes the spin and is usually as large or larger. The real moments on plutonium, and their order, may be quite different, and in many such metals they vanish.", "r²SCAN can give a metal moments that are too large, or that the real one lacks, and can choose the wrong order."], "caution": "Some of these results are doubtful; see the notes after them.", "values": {"magnetic_order": "ferromagnetic", "kind_of_order_is_decided_in_this_method": true, "net_moment_μB_per_formula_unit": 3.0, "magnetisation_T": 0.44, "site_moments_μB": {"Pu": 3.02, "N1": -0.18, "N2": -0.18, "N3": -0.25}, "spin_polarisation_at_fermi_level_percent": 100, "whole_band_gap_of_the_insulating_spin_eV": 2.33, "with_spin_orbit": {"sizes_of_spin_moments_μB": {"Pu": 2.82, "N": 0.18}, "net_spin_moment_μB_per_formula_unit": 2.87}, "without_it_on_the_same_k_points": {"sizes_of_spin_moments_μB": {"Pu": 3.02, "N": 0.2}, "net_spin_moment_μB_per_formula_unit": 3.0}, "list_of_orders": [{"order": "parallel spins", "energy_meV_per_magnetic_atom": 0}, {"order": "spins opposed in none of the Pu–Pu pairs at 3.42 Å, none at 5.44 Å and all at 5.84 Å", "energy_meV_per_magnetic_atom": 4.6}, {"order": "spins opposed in none of the Pu–Pu pairs at 3.42 Å, all at 5.44 Å and none at 5.84 Å", "energy_meV_per_magnetic_atom": 4.9}, {"order": "spins opposed in none of the Pu–Pu pairs at 3.42 Å, all at 5.44 Å and all at 5.84 Å", "energy_meV_per_magnetic_atom": 6.3}, {"order": "spins opposed in all of the Pu–Pu pairs at 3.42 Å, half at 5.44 Å and none at 5.84 Å", "energy_meV_per_magnetic_atom": 142}]}, "structure": {"cell": {"a": 5.838, "b": 3.418, "c": 8.026, "beta": 91.72}, "sites": [["Ca", "2e", 0.0816, 0.25, 0.1766], ["Mg", "2e", 0.7583, 0.25, 0.4968], ["Pu", "2e", 0.415, 0.25, 0.8141], ["N", "2e", 0.1072, 0.25, 0.6617], ["N", "2e", 0.4339, 0.25, 0.3305], ["N", "2e", 0.7113, 0.25, 0.0088]], "relaxed_in": "r²SCAN", "starting_structure": "a calculated one from the Alexandria database"}, "ground_state": {"method": "r²SCAN", "program": "dft", "energy_above_hull_meV_per_atom": 60}, "notes_on_the_results": {"notes": ["By their coarse meshes of k-points, the list's energies can be several meV off.", "This is the lowest state found from 11 collinear starts. The list's distances and energies, per Pu, are from rougher runs with fewer k-points, on the structure relaxed from parallel spins. With the full k-points, and relaxed only where that promised a gain, the best other state lies 4.7 meV per Pu higher. The list leaves out further states, from +83 up.", "It is a half-metal, with its gap in the minority spin. DFT can miss strong correlation in the 5f bands of plutonium, so the real states at the Fermi level may be quite different.", "The ground state's bands, in r²SCAN, touch or overlap only slightly, and that functional can close a real gap."]}}